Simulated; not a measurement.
{"formula": "IrAsSe", "space_group": "Pca2_1", "property": "quasiparticle band gap", "method": {"name": "G₀W₀ from r²SCAN, without phonons or spin–orbit coupling, but for the values that name the coupling", "program": "dft", "known_error": "In our tests on nine compounds of Fe, Co, Ni, Ru or Pt without moments, whose gaps are under 3 eV, G₀W₀ from r²SCAN missed the measured gap by 0.25 eV on average, and was usually too wide."}, "notes": ["For the gap with spin–orbit coupling, each band edge is moved as the coupling moves it in r²SCAN.", "The DFT code gives the quasiparticle levels, and our own scripts extrapolate them in plane waves and k-points and interpolate them onto a denser mesh of k-points.", "Coordinates of k are in the reciprocal axes of the conventional cell."], "structure": {"cell": {"a": 5.971, "b": 5.987, "c": 5.964}, "sites": [["Ir", "4a", 0.006, 0.2434, 0], ["As", "4a", 0.12, 0.1269, 0.3774], ["Se", "4a", 0.1161, 0.6353, 0.113]], "relaxed_in": "r²SCAN", "starting_structure": "a calculated one from the Open Quantum Materials Database"}, "values": {"band_gap_eV": 1.76, "gap_type": "indirect", "valence_top_at": "near k = (0.4, 0.4, 0)", "conduction_bottom_at": "Γ", "least_direct_gap_eV": 2.46, "least_direct_gap_at": "near k = (0, 0.14, 0.17)", "numerical_error_eV": 0.09, "quasiparticle_weight_at_valence_top": 0.79, "quasiparticle_weight_at_conduction_bottom": 0.79, "gap_between_the_same_states_in_r²SCAN_eV": 1.43, "gap_between_the_same_states_with_bare_exchange_eV": 6.7, "band_gap_with_spin_orbit_eV": 1.72, "least_direct_gap_with_spin_orbit_eV": 2.35}, "ground_state": {"method": "r²SCAN", "program": "dft", "energy_above_hull_meV_per_atom": 0, "band_gap_eV": 1.43, "band_gap_with_spin_orbit_eV": 1.39, "magnetic_order": "none"}, "notes_on_the_results": {"notes": ["On 54 k-points, with the screening and the empty bands cut off at 100 eV, G₀W₀'s gap is an unconverged 1.69 eV. Extrapolating the mesh, from 32 and 54 points, changes that by 0.00 eV. Extrapolating the basis, by runs with harder PAW files and cutoffs of up to 260 eV on a coarser mesh, and by a remainder that is fitted to higher cutoffs in small cells, changes it by +0.07 eV. An edge lies between the mesh's points, where the correction is interpolated. The numerical error is about ±0.09 eV, mostly from carrying the basis's effect from the coarser mesh to the edge states."]}, "run_times": {"this_property": ["G₀W₀@r²SCAN quasiparticle energies with their ground state, 3 runs (12 atoms): from 18 s (2 k-points, 2,153 bands, 260 eV screening cutoff) to 48 s (54 k-points, 580 bands, 100 eV screening cutoff) on 16 vCPUs (AMD EPYC), summing to 91 s.", "G₀W₀@r²SCAN quasiparticle energies with their ground state, 3 runs (12 atoms, 2 k-points): from 14 s (580 bands, 100 eV screening cutoff) to 48 s (1,150 bands, 165 eV screening cutoff) on 4 vCPUs (Intel Xeon), summing to 83 s.", "r²SCAN single point with band energies, 2 runs (12 atoms, 54 k-points): 13 s (bands at 3 k-points) and 21 s (bands at 20 k-points) on 4 vCPUs (Intel Xeon).", "r²SCAN+SOC single point with band energies (12 atoms, 54 k-points, with a search for the band edges over many further k-points): 22 s on 16 vCPUs (AMD EPYC).", "Together these used 38 vCPU-minutes."]}}